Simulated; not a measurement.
{"formula": "GdReB4", "space_group": "Pbam", "property": "surface energy and work function", "of": {"face": "(0 1 0)", "termination": "B, with B at 0.08 Å and Gd at 0.47 Å beneath it as cut"}, "method": {"name": "r²SCAN on a slab", "program": "dft", "known_error": "In our r²SCAN tests on four faces of Fe and Ni, work functions were 0.25 to 1.0 eV too low, and Fe's mean surface energy matched measurement; other magnets' are untested."}, "notes": ["The slab was started in the crystal's magnetic order, and no other was tried at the face.", "The surface stress is rough: in our test on one face of a metal, it went from 0.8 to 1.9 N/m with the mesh and the thickness.", "The moments are sizes, for each element's outermost atoms, however deep those lie. Each is within a sphere whose radius is about 0.4 of its atom's shortest bond, so a change in that bond at the face changes the value by that alone.", "The cut breaks 36.8 Gd–B (2.73 to 2.81 Å), 9.2 B–B (1.84 Å), 9.2 Gd–Gd (3.78 Å) and 9.2 Gd–Re (3.05 Å) bonds per nm², for the two new faces together.", "The slab is bare and stoichiometric. A learned potential (PET-OMat, with Tb for Gd) chose its cut and starting positions, from which r²SCAN relaxed it. A reconstruction may have been missed, and no other thickness was tried.", "The values leave out spin–orbit coupling.", "The remaining notes are on the crystal's structure and ground state.", "r²SCAN can choose the wrong magnetic order in a metal."], "caution": "Some of these results are doubtful; see the notes after them.", "values": {"surface_energy_J_per_m2": 2.57, "work_function_eV": 4.04, "tensile_surface_stress_averaged_over_directions_N_per_m": 1.0, "outer_atoms_move_out_from_slab_middle_A": {"B": -0.18}, "moment_within_spheres_of_topmost_atoms_μB": {"Gd": 6.98}, "their_moment_within_spheres_in_the_crystal_μB": {"Gd": 6.94}}, "structure": {"cell": {"a": 5.99, "b": 11.589, "c": 3.626}, "sites": [["Gd", "4g", 0.1254, 0.1505, 0], ["Re", "4g", 0.1312, 0.4135, 0], ["B", "4h", 0.0235, 0.6912, 0.5], ["B", "4h", 0.1133, 0.5468, 0.5], ["B", "4h", 0.1381, 0.9683, 0.5], ["B", "4h", 0.2149, 0.8159, 0.5]], "relaxed_in": "r²SCAN", "starting_structure": "a calculated one from the Materials Project", "slab": {"atoms": 48, "thickness_A": 11.6, "surface_cell": {"a": 5.99, "b": 7.25, "gamma": 90.0}}}, "ground_state": {"method": "r²SCAN", "program": "dft", "energy_above_hull_meV_per_atom": 0, "magnetic_order": "antiferromagnetic", "kind_of_order_is_decided_in_this_method": false}, "notes_on_the_results": {"notes": ["The final run, on a finer mesh than the relaxation's, leaves forces of up to 0.10 eV/Å, so the moves are rough.", "The remaining notes are on the crystal's structure and ground state.", "The magnetic order is undecided, since the lowest states are too close to rank with confidence."]}, "run_times": {"this_property": ["The learned potential PET-OMat, first guess at the structure, which DFT may not use (48 atoms): 8 s on 4 vCPUs (AMD EPYC).", "The learned potential PET-OMat, screening and relaxations of candidate slabs, 4 runs: from 70 s (at most 96 atoms, 1 face) to 3.3 min (at most 186 atoms, 3 faces) on 16 vCPUs (AMD EPYC), summing to 9.1 min.", "r²SCAN relaxation in a fixed cell, 3 runs (spin-polarised, cell with vacuum): from 88 s (48 atoms, 35 k-points, 7 steps) to 21 min (144 atoms, 14 k-points, 17 steps) on 16 vCPUs, summing to 25 min.", "r²SCAN single point, 6 runs (spin-polarised): from 76 s (48 atoms, 440 k-points) to 7.8 min (144 atoms, 30 k-points, cell with vacuum) on 16 vCPUs (Intel Xeon), summing to 20 min.", "Together these used 14 vCPU-hours.", "These runs were for 3 cuts of its faces together."]}}